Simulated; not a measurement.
{"formula": "BaCuTeF", "space_group": "P4/nmm", "property": "relaxed structure and ground state", "method": {"name": "r²SCAN", "program": "VASP 6.6.1", "in_general": "The crystal is relaxed with density functional theory in VASP, a plane-wave PAW code, using r²SCAN, a meta-GGA functional, with spin. DFT starts from a learned potential's guess (PET-MAD or PET-OMat) where that lies near the starting structure, and from the starting structure too where the guess goes far. A few collinear magnetic orders are tried wherever a moment survives, and the relaxation keeps the starting symmetry unless such an order lowers it. All this is at 0 K, for perfectly ordered crystals, without zero-point energy, spin–orbit coupling, a Hubbard U or long-range dispersion forces. VASP gives the energies, forces and stresses, and our own optimiser moves the atoms and the cell, with the stress corrected for the finite cutoff.", "caveats": ["Spin–orbit coupling, which is left out, may narrow this gap. In our tests on 257 tellurides, pooled over methods from PBE and r²SCAN to hybrids and G₀W₀, it took 0.2 eV off the gap in the median, and up to 0.6."]}, "structure": {"origin_choice": 2, "cell": {"a": 4.419, "c": 9.428}, "sites": [["Ba", "2c", 0.25, 0.25, 0.3433], ["Cu", "2a", 0.75, 0.25, 0], ["Te", "2c", 0.25, 0.25, 0.8404], ["F", "2b", 0.75, 0.25, 0.5]], "relaxed_in": "r²SCAN", "starting_structure": "a calculated one from the Materials Project", "before_relaxation": {"space_group": "P4/nmm", "origin_choice": 2, "cell": {"a": 4.449, "c": 9.527}, "sites": [["Ba", "2c", 0.25, 0.25, 0.3412], ["Cu", "2a", 0.75, 0.25, 0], ["Te", "2c", 0.25, 0.25, 0.8409], ["F", "2b", 0.75, 0.25, 0.5]]}}, "values": {"volume_Å3_per_atom": 23.02, "density_g_per_cm3": 6.27, "formation_energy_eV_per_atom": -2.145, "cohesive_energy_eV_per_atom": 4.4, "band_gap_eV": 1.22, "least_direct_gap_eV": 1.22, "magnetic_order": "none"}, "notes_on_the_results": {"notes": ["Relaxed BaCuTeF: space group P4/nmm, 8 atoms in the primitive cell, 23.02 Å³ per atom, 6.27 g/cm³", "Neighbours: Ba has 4 F at 2.66 Å and 4 Te at 3.57 Å [BaF₄Te₄ square antiprism]. Cu has 4 Te at 2.67 Å and 4 Cu at 3.12 Å [CuTe₄ tetrahedron]. Te has 4 Cu at 2.67 Å and 4 Ba at 3.57 Å. F has 4 Ba at 2.66 Å. The shortest Ba–Cu distance is 3.92 Å.", "Formation energy: −2.145 eV per atom, from bcc Ba (space group Im-3m), fcc Cu (space group Fm-3m), trigonal Te (space group P3_121) and F₂ molecules.", "Magnetism: no moments survive from a start with parallel spins.", "Band gap (r²SCAN): 1.22 eV, direct, at Γ. Spin–orbit coupling, which is left out, may narrow this gap. In our tests on 257 tellurides, pooled over methods from PBE and r²SCAN to hybrids and G₀W₀, it took 0.2 eV off the gap in the median, and up to 0.6."]}, "run_times": {"this_calculation": ["VASP, r²SCAN single point, 2 runs (8 atoms): 86 s (100 k-points) and 1.7 min (32 k-points, spin-polarised, light settings) on 4 vCPUs (Intel Xeon).", "The learned potential PET-OMat, finite-difference Hessian to precondition DFT's relaxation (8 atoms): 13 s on 4 vCPUs (AMD EPYC).", "VASP, r²SCAN relaxation (8 atoms, 32 k-points, 3 steps): 3.1 min on 4 vCPUs (Intel Xeon).", "VASP, r²SCAN single point with band energies (8 atoms, 75 k-points, bands at 61 k-points): 3.9 min on 4 vCPUs (Intel Xeon).", "Together these used 41 vCPU-minutes."]}}